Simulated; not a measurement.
{"material": "amorphous Si₇₈P₂₂ oxide", "family": "silicate glasses and oxynitrides", "design": {"base": "Si", "second": "P", "second_percent": 22, "third": null, "third_percent": 0, "fourth": null, "fourth_percent": 0, "nitrogen": 0}, "nominal_atomic_percent": {"O": 67.85, "P": 7.07, "Si": 25.08}, "method": "One cell of this glass, which learned potentials quenched from the melt and DFT then relaxed. One cell's values scatter about the glass's. Springs kept the hot anions from pairing. So fast a quench leaves more disorder than a real glass has, and the composition may really crystallise or unmix. VASP then calculated the cells in r²SCAN+rVV10 at one k-point, without spin. A cell counts as relaxed if no force is over 0.15 eV/Å. A learned potential proposes how the ions follow a strain or a field, and directions in which it slides are pinned. That can leave one cell's modulus a fifth too high. The moduli are Voigt's averages, an upper bound. Neighbours are counted within 1.32 times the cation's usual distance to its three nearest anions, and their means are over the cations. The mean bond length averages each kind of bond's median. The formation energy is from the elements' crystals and molecules, whose runs had their own cutoff and k-meshes, with no correction. The electrons' responses are plain r²SCAN's. The spectrum is of independent electrons on a finer mesh, with the empty bands raised by HSE06's shift. Tauc's line is fitted where α is 30,000 to 200,000 per cm, and no gap is given where it ends well below the cells' lowest transitions. The index is at 633 nm, from ε∞ in a finite field, with that spectrum's dispersion.", "check_against_measurements": {"summary": "Against measurements on dense films and bulk glasses of oxides and oxynitrides, this method's mean error, and its root-mean-square error in a change, were: density 1% low and 5% (45 cases); Young's modulus 18% low and 21% (29 cases); index 1% high and 3% (34 cases); dielectric constant κ 3% low and 37% (76 cases); Tauc gap 13% low and 23% (31 cases, and 1 with no value). Over amorphous materials of all sorts, they were 1% high and 2% for 50 bond lengths, and 1% high and 13% for 53 coordination numbers. No formation energy or thermal conductivity was compared.", "properties": {"density": {"bar": "met", "least_change_taken_as_resolved": "12%"}, "Young's modulus": {"bar": "missed, with an error in a change of 21% (23% among films), against a bar of 11% and 64% for predicting no change", "least_change_taken_as_resolved": "26%"}, "refractive index": {"bar": "missed, with an error in a change of 4.1% among films, against a bar of 3.5% and 19% for predicting no change", "least_change_taken_as_resolved": "7%"}, "dielectric constant κ": {"bar": "missed, with an error in a change of 37% (45% among films), against a bar of 15% and 90% for predicting no change", "least_change_taken_as_resolved": "45%"}, "Tauc gap": {"bar": "missed, with an error in a change of 23%, against a bar of 9% and 39% for predicting no change", "least_change_taken_as_resolved": "26%"}, "mean bond length": {"bar": "missed, with an error in a change of 2.7% among films, against a bar of 2% and 22% for predicting no change", "least_change_taken_as_resolved": "4%"}, "mean coordination number": {"bar": "missed, with an error in a change of 13% (15% among films), against a bar of 10% and 69% for predicting no change", "least_change_taken_as_resolved": "17%"}}}, "atoms_in_the_cell": {"O": 70, "P": 8, "Si": 25}, "density_g_per_cm3": 2.363, "youngs_modulus_gpa": 63.945, "mean_coordination": 4.061, "mean_bond_length_angstrom": 1.598, "formation_energy_ev_per_atom": -2.798, "static_dielectric_constant": 4.34, "refractive_index": 1.49, "tauc_gap_ev": 7.925, "bulk_modulus_gpa": 41.057, "shear_modulus_gpa": 25.776, "electronic_dielectric_constant": 2.197, "hse06_gap_between_levels_at_gamma_ev": 6.473, "failures": [], "structure_from_the_learned_potential": {"cubic_cell_side_angstrom": 11.342, "positions_angstrom": {"O": [[5.827, 10.3, 8.506], [7.689, 5.979, 2.904], [3.348, 9.417, 8.601], [4.217, 10.906, 6.65], [1.439, 4.727, 9.571], [5.078, 5.226, 10.219], [9.521, 1.209, 3.397], [1.815, 3.054, 4.996], [0.77, 3.606, 7.329], [6.919, 2.789, 6.569], [8.832, 10.382, 0.901], [6.697, 3.278, 11.218], [11.038, 2.877, 9.377], [8.557, 3.377, 8.51], [6.74, 11.087, 10.81], [5.671, 4.868, 4.38], [9.093, 7.307, 9.711], [2.038, 1.51, 2.611], [1.646, 7.618, 6.259], [3.808, 3.324, 3.543], [1.903, 10.267, 1.367], [3.585, 6.506, 1.747], [10.869, 0.605, 0.946], [8.697, 3.399, 1.87], [4.131, 2.817, 10.625], [2.566, 5.285, 6.531], [9.154, 10.313, 4.609], [9.278, 6.595, 0.764], [9.671, 4.937, 10.321], [9.337, 7.938, 5.178], [11.003, 9.481, 0.301], [7.351, 5.816, 10.733], [4.173, 7.24, 6.456], [7.803, 0.849, 5.123], [1.212, 7.689, 1.459], [7.058, 6.935, 5.316], [9.031, 2.384, 10.891], [2.368, 9.886, 5.052], [5.843, 7.101, 0.801], [6.52, 7.688, 9.423], [8.237, 9.759, 9.142], [6.016, 2.443, 4.102], [6.464, 10.303, 2.014], [1.855, 8.608, 10.491], [5.458, 7.23, 3.261], [3.359, 0.995, 4.773], [10.91, 3.464, 3.241], [7.433, 1.27, 1.419], [7.479, 0.994, 8.555], [4.782, 10.264, 4.082], [2.541, 6.962, 8.42], [0.371, 5.149, 5.119], [2.398, 1.061, 11.311], [8.986, 5.778, 6.519], [10.615, 10.109, 2.673], [5.903, 3.165, 8.793], [8.06, 8.013, 7.279], [2.415, 7.562, 3.787], [4.251, 7.56, 10.347], [4.089, 0.148, 1.814], [4.335, 8.871, 1.845], [1.416, 5.334, 2.691], [5.689, 3.988, 2.039], [3.903, 0.591, 9.134], [10.291, 0.935, 5.81], [9.069, 8.24, 2.761], [2.043, 2.31, 8.993], [10.286, 5.981, 3.08], [8.482, 3.322, 4.45], [0.126, 8.676, 4.396]], "P": [[8.806, 6.153, 10.708], [9.321, 0.487, 4.816], [8.474, 7.073, 6.077], [10.362, 10.605, 1.244], [5.311, 3.658, 3.405], [1.042, 3.511, 8.879], [4.822, 7.414, 1.878], [2.845, 6.808, 6.892]], "Si": [[7.902, 2.625, 0.689], [1.616, 8.478, 4.868], [5.458, 3.662, 10.266], [2.087, 6.774, 2.431], [3.03, 8.114, 9.491], [7.105, 10.922, 9.239], [4.931, 10.301, 2.484], [1.206, 9.036, 0.55], [5.694, 6.713, 10.462], [7.224, 2.545, 8.126], [0.073, 4.961, 3.544], [3.679, 10.813, 5.156], [7.943, 8.192, 8.87], [7.383, 11.087, 0.942], [7.323, 2.399, 5.095], [9.559, 3.376, 9.754], [1.397, 4.265, 5.992], [2.506, 0.439, 1.446], [4.291, 10.649, 8.23], [6.53, 6.212, 3.997], [9.95, 9.037, 3.915], [9.428, 2.84, 3.204], [9.044, 6.696, 2.393], [2.69, 2.181, 3.954], [3.146, 1.695, 10.034]]}}, "structure_relaxed_by_dft": {"cubic_cell_side_angstrom": 11.331, "positions_angstrom": {"O": [[5.828, 10.296, 8.487], [7.673, 5.963, 2.895], [3.354, 9.406, 8.598], [4.202, 10.907, 6.641], [1.417, 4.729, 9.565], [5.07, 5.224, 10.215], [9.51, 1.205, 3.395], [1.825, 3.065, 4.992], [0.781, 3.611, 7.325], [6.893, 2.788, 6.555], [8.824, 10.371, 0.906], [6.689, 3.272, 11.204], [11.017, 2.88, 9.347], [8.531, 3.388, 8.505], [6.743, 11.078, 10.791], [5.648, 4.865, 4.371], [9.092, 7.285, 9.703], [2.02, 1.514, 2.605], [1.656, 7.621, 6.268], [3.807, 3.323, 3.52], [1.895, 10.25, 1.376], [3.59, 6.493, 1.748], [10.856, 0.599, 0.948], [8.691, 3.4, 1.866], [4.12, 2.807, 10.627], [2.571, 5.295, 6.515], [9.144, 10.308, 4.594], [9.264, 6.587, 0.764], [9.649, 4.923, 10.326], [9.32, 7.945, 5.182], [10.987, 9.468, 0.301], [7.341, 5.811, 10.728], [4.179, 7.241, 6.437], [7.792, 0.849, 5.113], [1.209, 7.679, 1.472], [7.059, 6.92, 5.313], [9.021, 2.366, 10.882], [2.359, 9.883, 5.031], [5.847, 7.104, 0.817], [6.523, 7.695, 9.433], [8.243, 9.75, 9.121], [6.011, 2.448, 4.078], [6.452, 10.277, 2.002], [1.857, 8.588, 10.485], [5.452, 7.236, 3.264], [3.363, 1.0, 4.75], [10.905, 3.456, 3.246], [7.42, 1.267, 1.426], [7.477, 0.999, 8.535], [4.78, 10.25, 4.077], [2.568, 6.945, 8.413], [0.364, 5.153, 5.12], [2.381, 1.048, 11.291], [9.005, 5.753, 6.462], [10.605, 10.092, 2.667], [5.88, 3.152, 8.788], [8.062, 7.957, 7.281], [2.421, 7.536, 3.795], [4.259, 7.565, 10.356], [4.076, 0.153, 1.81], [4.317, 8.861, 1.84], [1.422, 5.314, 2.693], [5.693, 4.002, 2.028], [3.901, 0.599, 9.121], [10.271, 0.927, 5.811], [9.044, 8.23, 2.763], [2.034, 2.32, 8.989], [10.276, 5.978, 3.076], [8.476, 3.322, 4.448], [0.127, 8.652, 4.387]], "P": [[8.793, 6.142, 10.705], [9.307, 0.486, 4.811], [8.474, 7.051, 6.062], [10.351, 10.588, 1.242], [5.304, 3.662, 3.387], [1.034, 3.512, 8.871], [4.816, 7.411, 1.882], [2.858, 6.808, 6.884]], "Si": [[7.889, 2.62, 0.692], [1.619, 8.465, 4.864], [5.442, 3.658, 10.263], [2.091, 6.754, 2.431], [3.038, 8.102, 9.488], [7.107, 10.913, 9.219], [4.919, 10.29, 2.476], [1.204, 9.019, 0.553], [5.702, 6.707, 10.468], [7.203, 2.55, 8.114], [0.073, 4.957, 3.543], [3.674, 10.806, 5.145], [7.945, 8.181, 8.863], [7.374, 11.073, 0.942], [7.309, 2.4, 5.083], [9.54, 3.365, 9.746], [1.399, 4.274, 5.987], [2.487, 0.44, 1.443], [4.288, 10.641, 8.218], [6.517, 6.206, 3.992], [9.937, 9.024, 3.914], [9.422, 2.837, 3.201], [9.028, 6.685, 2.392], [2.685, 2.188, 3.94], [3.134, 1.691, 10.024]]}}, "run_times": ["melt and quench on the learned potential PET-MAD-S 1.6, 6 runs (96 to 103 atoms): 3,250 to 7,016 s each on 4 vCPUs (AMD EPYC, Intel Xeon).", "r²SCAN+rVV10 relaxation in VASP, 6 runs (96 to 103 atoms): 324 to 518 s each on 16 vCPUs (AMD EPYC, Intel Xeon).", "r²SCAN response to a field in VASP, 4 runs (96 to 103 atoms): 623 to 1,949 s each on 16 vCPUs (AMD EPYC, Intel Xeon).", "r²SCAN response to a field in VASP (again, by damped steps, as the Born charges had missed their sum rule), 3 runs (99 to 103 atoms): 948 to 2,749 s each on 16 vCPUs (AMD EPYC, Intel Xeon).", "r²SCAN+rVV10 force constants in VASP, 4 runs (96 to 103 atoms): 485 to 705 s each on 16 vCPUs (AMD EPYC, Intel Xeon).", "r²SCAN+rVV10 elastic constants in VASP, 6 runs (96 to 103 atoms): 597 to 1,178 s each on 16 vCPUs (AMD EPYC).", "HSE06 levels in VASP, 4 runs (96 to 103 atoms): 113 to 207 s each on 16 vCPUs (AMD EPYC, Intel Xeon).", "r²SCAN optical spectrum in VASP, 4 runs (96 to 103 atoms): 426 to 812 s each on 16 vCPUs (AMD EPYC, Intel Xeon)."]}